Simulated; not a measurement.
{"formula": "C12H20N2OSi", "space_group": "P2_1", "property": "refractive index and optical absorption", "method": {"name": "r²SCAN+rVV10 by independent particles, moved to HSE06's gap, without excitons, local fields, phonons or spin–orbit coupling", "program": "dft", "known_error": "In our tests on three crystals of molecules or rare-gas atoms the refractive index was 6 to 9% too high, partly because their relaxed cells are denser than the measured ones."}, "notes": ["The onsets rest on HSE06's gap, which is too narrow in such crystals, and leave out excitons, which lower a real edge and so take back much of that error, or reverse it. In our two tests, that gap lay 0.3 and 0.4 eV above the measured edge of absorption.", "Coordinates of k are in the reciprocal axes of the conventional cell.", "The remaining notes are on the crystal's structure and ground state.", "In a crystal of molecules, the gap in r²SCAN+rVV10 was typically 35 to 45% narrower than by G₀W₀ in our tests."], "structure": {"cell": {"a": 6.046, "b": 7.828, "c": 12.505, "beta": 99.84}, "sites": [["N", "2a", 0.1388, 0.0005, 0.1067], ["N", "2a", 0.3167, 0.9251, 0.1415], ["H", "2a", 0.0572, 0.7623, 0.5228], ["H", "2a", 0.037, 0.8418, 0.8446], ["H", "2a", 0.1077, 0.9379, 0.4418], ["H", "2a", 0.0517, 0.2875, 0.7772], ["H", "2a", 0.0648, 0.2001, 0.9935], ["H", "2a", 0.0807, 0.0894, 0.7131], ["H", "2a", 0.0702, 0.4623, 0.4607], ["H", "2a", 0.2373, 0.3608, 0.3266], ["H", "2a", 0.2303, 0.1405, 0.2986], ["H", "2a", 0.2276, 0.4993, 0.0395], ["H", "2a", 0.1915, 0.6171, 0.7554], ["H", "2a", 0.2932, 0.5675, 0.1768], ["H", "2a", 0.3098, 0.1749, 0.8039], ["H", "2a", 0.3648, 0.4507, 0.9013], ["H", "2a", 0.3513, 0.9151, 0.8812], ["H", "2a", 0.4157, 0.0589, 0.5456], ["H", "2a", 0.3703, 0.6739, 0.3691], ["H", "2a", 0.3792, 0.855, 0.6851], ["H", "2a", 0.4729, 0.7453, 0.5022], ["H", "2a", 0.4695, 0.1939, -0.0141], ["Si", "2a", 0.2677, 0.3174, 0.6252], ["C", "2a", 0.0205, 0.3745, 0.5203], ["C", "2a", 0.1388, 0.3118, 0.1558], ["C", "2a", 0.1681, 0.208, 0.7408], ["C", "2a", 0.1756, 0.1754, 0.0706], ["C", "2a", 0.2712, 0.265, 0.268], ["C", "2a", 0.2838, 0.457, 0.1228], ["C", "2a", 0.3715, 0.6004, 0.7537], ["C", "2a", 0.4302, 0.1894, 0.0677], ["C", "2a", 0.4783, 0.1866, 0.5694], ["C", "2a", 0.4998, 0.3507, 0.1369], ["C", "2a", 0.4817, 0.5314, 0.867], ["C", "2a", 0.5209, 0.2761, 0.2526], ["O", "2a", 0.4034, 0.4963, 0.6663]], "relaxed_in": "r²SCAN+rVV10", "starting_structure": "a measured one from the Crystallography Open Database"}, "values": {"refractive_index_at_long_wavelengths": 1.63, "electronic_permittivity": 2.66, "refractive_index_at_589_nm": 1.65, "refractive_index_at_589_nm_by_polarisation": {"at 10° from c": 1.62, "along b": 1.65, "nearly perpendicular to the bc plane": 1.67}, "birefringence_at_long_wavelengths": 0.05, "birefringence_at_589_nm": 0.054, "abbe_number": 61, "onset_of_direct_absorption_at_1_per_μm_eV": 4.76, "onset_above_band_gap_eV": 0.08, "onset_of_direct_absorption_at_10_per_μm_eV": 6.48, "direct_absorption_at_589_nm_per_μm": 0, "efficiency_of_an_ideal_solar_cell_0.5_μm_thick_by_direct_absorption_percent": 0.0}, "ground_state": {"method": "r²SCAN+rVV10", "program": "dft", "energy_above_hull_meV_per_atom": 208, "magnetic_order": "none"}, "notes_on_the_results": {"notes": ["Every transition is moved up by 1.41 eV, which makes the least direct gap 4.72 eV, as in HSE06. The band gap in HSE06 is 4.68 eV, and without phonons nothing is absorbed between the two.", "The transition across r²SCAN+rVV10's least direct gap, at a point near k = (0.31, 0, 0.19), is forbidden or nearly so: its Kane energy 2|p|²/m is under 0.01 eV. No transition at that point up to 3.0 eV higher has a mean Kane energy of 1 eV.", "The polarisations' onsets lie close together: their spread, from where one reaches 1 per μm to where all do, is 0.05 eV.", "Up to 12 eV, the mean ε₂, smoothed by 0.1 eV, has peaks of 0.18 at 5.6 eV, 0.56 at 6.6 eV, 0.53 at 7.3 eV and 3.9 at 11.7 eV.", "The remaining notes are on the crystal's structure and ground state.", "Its volume ends 6% smaller than in the measured structure from which it began. The calculation leaves out thermal and zero-point expansion."]}, "run_times": {"this_property": ["HSE06 single point with band energies (72 atoms, 12 k-points, bands at 8 k-points): 38 s on 16 vCPUs (AMD EPYC).", "r²SCAN+rVV10 single point with independent-particle optics (72 atoms, 30 k-points, 243 bands, k·p interpolation between the k-points): 36 s on 16 vCPUs (AMD EPYC).", "r²SCAN+rVV10 single point with independent-particle optics (72 atoms, 30 k-points, 1 k-point for the optics, 96 empty bands): 25 s on 16 vCPUs (AMD EPYC).", "Together these used 26 vCPU-minutes."]}}